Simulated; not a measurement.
{"material": "amorphous SiO₂/largely crystalline HfO₂ with an oxide layer of 75% Ac and 25% Pb", "family": "dipole layers between amorphous silica and largely crystalline hafnia", "design": {"dopant": "Pb", "codopant": "Ac", "share": 75}, "added_cations_1e14_per_cm2": {"Ac": 5.44, "Pb": 1.81}, "method": "Learned potentials made this structure. NEP89 quenched the two films, and PET-MAD relaxed them, and then, with every mass set to 25 u, melted the middle of the stack at 5000 K, held it at 3200 K for 4.5 ps, cooled it to 1400 K in 9 ps and then to 100 K, and relaxed it. r²SCAN at 500 eV (PAW, Γ point, dipole correction) then relaxed it for up to 12 steps, towards 0.12 eV/Å. Atoms tagged 0 stayed where the potentials put them, and those tagged 2 moved as one body. The undoped stacks' and crystalline oxides' values were calculated beforehand in the DFT code, with the same PAW files. A threshold shift is the vacuum step of a blank, which is the same stack with a layer of HfO₂, less this stack's.", "check_against_measurements": "This method missed its check: for six elements, differences between mean shifts were 0.32 V off, where 0.25 was allowed and predicting no change gives 0.44. That supports a large change's direction, and not its size. The other quantities are unchecked. No measured shift was compared for Ac. No measured shift was compared for Pb.", "limits": "There is no silicon channel, gate metal or fixed charge, and the layer was put at the interface by hand. The potentials have no explicit long-range electrostatics. PET-MAD's energies favour large dipoles more than r²SCAN's do, so it probably exaggerates differences between layers. The slab's free faces can set its gap. The melt's height is fixed by an assumed volume for each oxide, which the added thickness mostly repeats.", "note": "This is one small glass. Its step scatters from glass to glass by 0.6 to 1.2 V, depending on the layer, so only the mean of many is a prediction. A state's shares are as the DFT code divides it among the atoms, and another division would give other shares.", "zero_of_the_shifts": "The blank only adds HfO₂ to HfO₂, which should shift nothing, yet its vacuum step lies 0.26 ± 0.05 V from that of the stack with no layer, for an unknown cause. So the zero of these shifts is unsure by about that much, and those from the blank were mostly more negative than the measured ones.", "threshold_shift_of_all_cells_V": {"mean": -0.815, "standard_error": 0.072, "cells": 127, "mean_from_the_stack_with_no_layer": -0.549}, "r2SCAN": {"vacuum_step_hafnia_less_silica_eV": 0.912, "slab_gap_eV": 2.616, "highest_filled_state_shares": {"O": 0.94, "Si": 0.01, "Hf": 0.03, "Ac": 0.02, "Pb": 0.01}, "lowest_empty_state_shares": {"O": 0.59, "Si": 0.39, "Hf": 0.0, "Ac": 0.02, "Pb": 0.0}, "threshold_shift_V": -2.735, "largest_force_left_eV_per_angstrom": 0.06, "dopants": {"Ac": {"effective_coordination_number": 6.23, "oxygen_bond_angstrom": 2.557, "share_of_its_oxygens_on_Si": 0.29, "share_of_its_oxygens_on_Hf": 0.81}, "Pb": {"effective_coordination_number": 4.39, "oxygen_bond_angstrom": 2.444, "share_of_its_oxygens_on_Si": 0.62, "share_of_its_oxygens_on_Hf": 0.62}}, "Si_O_Si_bridges": 40, "oxygens_on_one_Si": 15, "O_O_bonds": 0}, "structure_from_the_learned_potentials": {"cell_angstrom": [10.5, 10.5, 30.0], "elements": "O O Si O O O O O O Si Si Si Si O O Si O Si O O O Si Si O O Si O O Si O O O O Si O Si Si O O Si O O O O O O O O Si O O O Si O O O O Si Si Si Si O Si Si O O O O O Si O O Hf O O Hf O Hf Hf O O O Hf Hf O O Hf O Hf O Hf O O O Hf O Hf O O O O O Hf O O O O O O O O O O O O O O O O Hf O O Hf Hf O O O Hf O O Hf Hf O O O Hf O O Hf Hf O Hf Hf Hf O O Ac Ac O Ac O O O Pb O O Ac O Ac Ac Pb O O", "tags": "1100100101001000111011101110101010011110011010010110010101100001001110102121212121212111222222121111122122221112111121111112112222112222122121221111111111111111111", "positions_angstrom": [[0.257, 6.876, 13.127], [4.323, 8.506, 10.077], [0.344, 5.976, 6.366], [9.718, 9.804, 5.555], [3.826, 4.05, 10.506], [4.152, 6.838, 8.053], [7.251, 0.693, 5.439], [1.974, 5.282, 11.909], [0.529, 8.757, 7.673], [9.637, 2.606, 11.209], [0.458, 9.596, 9.045], [3.5, 6.407, 6.626], [3.684, 2.95, 14.152], [6.832, 5.11, 6.916], [0.654, 3.058, 8.098], [5.507, 4.121, 6.784], [6.942, 10.426, 9.915], [3.56, 4.945, 11.808], [8.142, 5.541, 9.367], [6.113, 8.684, 8.058], [6.817, 1.277, 12.317], [4.371, 2.916, 9.51], [8.999, 5.69, 10.767], [4.323, 5.068, 6.169], [4.395, 6.327, 11.648], [3.905, 7.856, 11.509], [2.888, 9.919, 14.361], [5.189, 3.599, 8.292], [1.319, 2.044, 9.123], [5.562, 2.706, 5.912], [2.248, 2.248, 13.909], [8.28, 10.356, 7.642], [8.346, 2.052, 10.373], [6.818, 10.139, 8.325], [4.544, 0.043, 5.522], [6.587, 1.673, 13.888], [4.144, 8.925, 14.299], [5.16, 9.358, 15.554], [0.362, 9.284, 10.537], [5.759, 1.071, 6.076], [3.595, 9.379, 7.673], [4.534, 0.678, 18.861], [5.495, 2.037, 10.262], [9.48, 6.137, 7.296], [3.056, 6.308, 17.133], [8.721, 3.647, 7.646], [3.735, 7.748, 5.664], [2.251, 7.834, 11.633], [0.486, 8.895, 6.039], [10.106, 9.778, 13.947], [2.954, 2.074, 9.145], [1.92, 6.02, 6.844], [4.563, 8.34, 8.477], [8.111, 6.414, 11.856], [1.916, 9.595, 5.594], [9.447, 4.2, 11.361], [0.292, 7.362, 5.47], [9.969, 9.96, 15.543], [6.898, 1.349, 10.73], [8.717, 0.44, 6.171], [3.476, 9.358, 6.045], [0.119, 4.393, 5.887], [10.071, 3.192, 6.881], [1.063, 6.641, 11.758], [9.642, 1.796, 6.169], [0.574, 0.648, 8.669], [7.146, 0.421, 14.704], [4.542, 8.777, 12.699], [7.342, 3.04, 14.386], [8.234, 5.179, 7.783], [10.491, 6.419, 10.539], [5.866, 0.78, 7.672], [6.576, 5.849, 23.034], [0.719, 9.096, 16.171], [4.828, 6.963, 22.744], [6.858, 10.282, 16.618], [6.575, 4.476, 24.507], [4.971, 1.786, 20.367], [1.329, 3.186, 24.135], [9.188, 5.727, 15.637], [3.078, 4.476, 24.505], [9.953, 5.643, 20.886], [8.328, 8.436, 24.13], [2.709, 4.297, 17.357], [1.33, 9.691, 22.548], [3.111, 9.028, 17.704], [9.65, 1.62, 17.947], [1.024, 4.577, 16.154], [3.076, 5.849, 23.032], [3.077, 9.726, 24.506], [10.078, 0.603, 23.03], [10.077, 4.479, 24.507], [3.078, 2.035, 24.561], [6.578, 7.285, 24.559], [1.143, 8.881, 18.15], [1.329, 4.44, 22.551], [8.252, 4.321, 20.396], [6.436, 3.32, 20.146], [3.82, 3.492, 15.706], [2.106, 2.41, 17.832], [6.076, 8.826, 17.933], [8.326, 4.441, 22.552], [8.328, 3.185, 24.134], [9.952, 0.567, 20.917], [10.078, 2.037, 24.559], [3.077, 7.285, 24.557], [4.828, 1.714, 22.744], [10.078, 7.288, 24.558], [0.217, 7.01, 18.223], [1.763, 8.228, 19.966], [6.242, 6.417, 16.906], [8.326, 9.69, 22.546], [9.096, 3.324, 16.931], [8.088, 0.546, 18.407], [6.7, 5.826, 20.733], [0.556, 0.243, 18.499], [8.327, 6.965, 22.743], [3.054, 5.893, 20.87], [4.969, 6.898, 19.202], [6.961, 7.062, 18.832], [4.594, 4.31, 18.267], [3.2, 0.697, 20.987], [9.956, 5.267, 17.353], [6.577, 0.6, 23.034], [9.499, 2.96, 19.539], [5.948, 1.549, 16.796], [10.077, 9.729, 24.5], [1.329, 8.436, 24.131], [4.827, 9.687, 22.55], [1.329, 1.717, 22.744], [8.296, 10.18, 20.375], [1.18, 6.296, 20.11], [4.828, 4.438, 22.549], [6.578, 2.035, 24.56], [6.578, 9.726, 24.506], [4.828, 8.433, 24.133], [8.179, 8.345, 19.731], [8.327, 1.716, 22.743], [3.077, 0.6, 23.035], [4.598, 7.562, 16.904], [1.327, 6.965, 22.742], [4.788, 4.956, 20.187], [10.076, 5.851, 23.035], [4.828, 3.184, 24.132], [9.852, 1.902, 12.636], [3.655, 3.272, 20.454], [1.442, 2.344, 20.264], [4.068, 9.019, 20.174], [10.122, 1.07, 15.936], [1.276, 0.218, 12.695], [8.641, 9.376, 16.255], [8.193, 5.363, 18.578], [4.926, 1.87, 14.034], [1.566, 6.913, 15.227], [6.514, 0.456, 20.921], [0.665, 2.283, 10.59], [6.466, 3.889, 16.654], [4.01, 4.188, 13.151], [3.53, 0.875, 16.691], [9.902, 3.314, 14.596], [8.597, 7.391, 13.766], [1.291, 4.722, 18.871], [3.87, 7.426, 14.888]]}, "structure_after_r2SCAN": {"cell_angstrom": [10.5, 10.5, 30.0], "elements": "O O Si O O O O O O Si Si Si Si O O Si O Si O O O Si Si O O Si O O Si O O O O Si O Si Si O O Si O O O O O O O O Si O O O Si O O O O Si Si Si Si O Si Si O O O O O Si O O Hf O O Hf O Hf Hf O O O Hf Hf O O Hf O Hf O Hf O O O Hf O Hf O O O O O Hf O O O O O O O O O O O O O O O O Hf O O Hf Hf O O O Hf O O Hf Hf O O O Hf O O Hf Hf O Hf Hf Hf O O Ac Ac O Ac O O O Pb O O Ac O Ac Ac Pb O O", "tags": "1100100101001000111011101110101010011110011010010110010101100001001110102121212121212111222222121111122122221112111121111112112222112222122121221111111111111111111", "positions_angstrom": [[0.146, 6.945, 13.008], [4.306, 8.473, 10.069], [0.344, 5.976, 6.366], [9.718, 9.804, 5.555], [3.765, 4.046, 10.46], [4.152, 6.838, 8.053], [7.251, 0.693, 5.439], [1.842, 5.252, 11.796], [0.529, 8.757, 7.673], [9.523, 2.592, 11.173], [0.458, 9.596, 9.045], [3.5, 6.407, 6.626], [3.415, 2.791, 14.073], [6.832, 5.11, 6.916], [0.654, 3.058, 8.098], [5.507, 4.121, 6.784], [6.907, 10.394, 9.908], [3.421, 4.892, 11.787], [8.066, 5.536, 9.336], [6.113, 8.684, 8.058], [6.693, 1.189, 12.298], [4.334, 2.909, 9.499], [8.904, 5.684, 10.752], [4.323, 5.068, 6.169], [4.278, 6.267, 11.655], [3.802, 7.797, 11.475], [2.563, 9.7, 14.329], [5.189, 3.599, 8.292], [1.289, 2.055, 9.151], [5.562, 2.706, 5.912], [1.998, 2.083, 13.786], [8.28, 10.356, 7.642], [8.231, 2.054, 10.319], [6.818, 10.139, 8.325], [4.544, 0.043, 5.522], [6.3, 1.493, 13.87], [3.848, 8.742, 14.28], [4.809, 9.166, 15.558], [0.209, 9.256, 10.507], [5.759, 1.071, 6.076], [3.595, 9.379, 7.673], [4.148, 0.523, 18.778], [5.42, 1.987, 10.228], [9.48, 6.137, 7.296], [2.674, 6.131, 17.033], [8.721, 3.647, 7.646], [3.735, 7.748, 5.664], [2.152, 7.788, 11.452], [0.486, 8.895, 6.039], [9.668, 9.584, 13.916], [2.922, 2.063, 9.119], [1.92, 6.02, 6.844], [4.563, 8.34, 8.477], [7.996, 6.42, 11.799], [1.916, 9.595, 5.594], [9.325, 4.184, 11.336], [0.292, 7.362, 5.47], [9.552, 9.809, 15.512], [6.818, 1.313, 10.732], [8.717, 0.44, 6.171], [3.476, 9.358, 6.045], [0.119, 4.393, 5.887], [10.071, 3.192, 6.881], [0.953, 6.625, 11.672], [9.642, 1.796, 6.169], [0.574, 0.648, 8.669], [6.782, 0.192, 14.656], [4.356, 8.702, 12.704], [7.025, 2.859, 14.388], [8.234, 5.179, 7.783], [10.385, 6.383, 10.449], [5.866, 0.78, 7.672], [6.136, 5.634, 22.966], [0.354, 9.032, 16.144], [4.388, 6.748, 22.675], [6.474, 10.11, 16.608], [6.135, 4.261, 24.438], [4.551, 1.616, 20.295], [0.889, 2.97, 24.066], [8.874, 5.641, 15.566], [2.638, 4.262, 24.437], [9.533, 5.459, 20.822], [7.888, 8.221, 24.062], [2.308, 4.12, 17.277], [0.89, 9.476, 22.479], [2.704, 8.837, 17.648], [9.278, 1.48, 17.868], [0.665, 4.468, 16.065], [2.636, 5.634, 22.963], [2.637, 9.511, 24.438], [9.638, 0.388, 22.962], [9.637, 4.264, 24.439], [2.638, 1.82, 24.493], [6.138, 7.07, 24.491], [0.743, 8.749, 18.13], [0.889, 4.225, 22.482], [7.839, 4.153, 20.326], [6.01, 3.159, 20.07], [3.478, 3.304, 15.636], [1.636, 2.262, 17.727], [5.681, 8.659, 17.933], [7.886, 4.226, 22.483], [7.888, 2.97, 24.066], [9.518, 0.372, 20.867], [9.638, 1.822, 24.49], [2.637, 7.07, 24.488], [4.388, 1.499, 22.675], [9.638, 7.073, 24.49], [-0.199, 6.898, 18.178], [1.363, 8.071, 19.923], [5.882, 6.27, 16.856], [7.886, 9.475, 22.478], [8.749, 3.216, 16.889], [7.72, 0.381, 18.326], [6.276, 5.66, 20.669], [0.156, 0.108, 18.468], [7.887, 6.75, 22.674], [2.628, 5.716, 20.801], [4.557, 6.709, 19.105], [6.569, 6.889, 18.784], [4.179, 4.16, 18.197], [2.785, 0.523, 20.919], [9.596, 5.144, 17.31], [6.137, 0.385, 22.965], [9.064, 2.79, 19.489], [5.565, 1.367, 16.702], [9.637, 9.514, 24.432], [0.889, 8.221, 24.062], [4.387, 9.472, 22.481], [0.889, 1.502, 22.675], [7.871, 10.017, 20.29], [0.762, 6.154, 20.058], [4.388, 4.223, 22.48], [6.138, 1.82, 24.491], [6.138, 9.512, 24.437], [4.388, 8.218, 24.064], [7.786, 8.173, 19.686], [7.887, 1.501, 22.674], [2.637, 0.385, 22.966], [4.222, 7.383, 16.876], [0.887, 6.75, 22.673], [4.364, 4.786, 20.112], [9.636, 5.636, 22.966], [4.388, 2.969, 24.064], [9.657, 1.826, 12.564], [3.234, 3.101, 20.347], [1.011, 2.176, 20.228], [3.71, 8.854, 20.097], [9.665, 0.922, 15.869], [0.951, 0.035, 12.726], [8.252, 9.164, 16.22], [7.818, 5.208, 18.521], [4.644, 1.707, 13.902], [1.221, 6.825, 15.223], [6.077, 0.258, 20.85], [0.564, 2.304, 10.567], [6.096, 3.729, 16.642], [3.778, 4.063, 13.108], [3.105, 0.686, 16.609], [9.525, 3.257, 14.554], [8.353, 7.364, 13.781], [0.878, 4.608, 18.774], [3.553, 7.226, 14.796]]}, "run_times": ["melt and quench of 2 cells with the learned potential PET-MAD, 64 runs (163 atoms): 2,033 to 6,212 s each on 4 vCPUs (AMD EPYC, Intel Xeon).", "r²SCAN relaxation, 128 runs (163 atoms): 341 to 1,994 s each on 16 vCPUs (AMD EPYC, Intel Xeon).", "HSE06 single point, 4 runs (163 atoms): 802 to 1,280 s each on 16 vCPUs (AMD EPYC, Intel Xeon)."]}